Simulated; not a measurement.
{"property": "adsorption energy", "adsorbate": "NiCp2", "adsorbate_name": "bis(cyclopentadienyl)nickel", "adsorbate_formula": "C10H10Ni", "surface": "Ir(111), with a quarter layer of O in fcc hollows (2×2)", "series": ["Adsorption of the compounds MCp2 on Ir(111), with a quarter layer of O in fcc hollows (2×2), changing the central atom M"], "definition": "The energy of the slab with one adsorbate, less those of the relaxed clean slab and the free adsorbate, so that a negative one means binding. It has no zero-point, thermal or spin–orbit term.", "method": "Plane-wave PAW DFT, with a dipole correction and Gaussian smearing of 0.2 eV, extrapolated to none. r²SCAN+rVV10 relaxed the slabs at a cutoff of 570 eV with a shifted 2×2 mesh, and their energies are single points with a shifted 3×3 mesh. rev-vdW-DF2 and vdW-DF2 each relaxed the lowest structure and its references again, with no search of its own (so a looser form may be lower in it) and with the slab scaled to its own lattice, at 510 eV (570 for vdW-DF2). The free adsorbate is in a box, at Γ with 0.01 eV of smearing, relaxed from a conformer that the learned potential OrbMol chose. The DFT code's cutoffs are the middle of a smooth edge, and its single points have its search for lower electronic states. Its runs with the adsorbate are spin-polarised, with a free moment.", "slab": "The slab was cut from the bulk crystal, with 4 atomic layers. The lowest 2 are held at the bulk's places. Its cell has 64 Ir and 4 O, and one adsorbate on one side, which is 0.98 per nm².", "search": "The learned potential PET-MAD with D3 and another learned potential proposed poses from 240 starts and 48 further moves. DFT took a few steps in 14 trials, and went on to relax 6. The search was for the whole molecule, and didn't look for its reactions, whose products may lie much lower. A further search with PET-MAD, from 80 more starts, let the molecule's ligands slip on its metal, and DFT's trials include its best whole poses. Starts were put in contact, so a barrier may lie between the gas and a structure here.", "known_errors": "This sort of face wasn't checked against measurements. On others r²SCAN+rVV10 mostly bound small adsorbates too strongly, with mean errors of 23% for atoms, radicals and CO on bare metals, 31% for other molecules there and 41% on bare conducting compounds. Against the RPA on its own structures, on Cu, Ru, Mo and TiN, r²SCAN+rVV10 bound molecules more strongly by 0.42 eV on average (44%, in 38 cases), and atoms and radicals by 0.45 eV (12%, in 17). rev-vdW-DF2 did so by 21% and 13%. In 70 random cases, two searches that were at least as thorough as this one differed by over 0.05 eV in five (by up to 1.2 eV, or about 50%), and in a sixth only one of them found a minimum with the molecule whole. So a lower structure is missed in a few per cent or more. In 25 cases, 1.3 to 2 times the area moved the energy by 0.02 eV on average (1%), and 0.19 at most. On ten metallic faces two more held layers moved CO's and O's energies by 0.06 eV on average (2%), and by 0.13 at most. ", "notes": ["A ligand has slipped or loosened, so that 3 of the molecule's 10 Ni–C bonds are still near a normal length."], "doubts": ["Some of these results are doubtful; see the notes after them."], "adsorption_energy_eV": {"r²SCAN+rVV10": -1.95, "rev-vdW-DF2": -1.98, "vdW-DF2": -1.29}, "agreement": "The 3 functionals agree on the sign. They span 0.69 eV, or 35% of r²SCAN+rVV10's value.", "in_r²SCAN+rVV10": {"geometry": {"about": "A bond here is a distance within 0.4 Å of the sum of two covalent radii, or 0.3 Å with H.", "binding": "Its Ni is bonded to 3 Ir of the surface; 2 of its C are each bonded to 1 Ir of the surface. Within the adsorbate 6 Ni–C bonds opened.", "bonds_to_the_surface": {"adsorbate Ni (which had bonds to 10 C) to surface Ir (which had 1 O among its neighbours)": {"ang": [2.48, 2.63, 2.63], "bond_index_ICOBI": [0.33, 0.28, 0.27]}, "adsorbate C (which had bonds to 2 C, 1 H and 1 Ni) to surface Ir": {"ang": [2.14, 2.14], "bond_index_ICOBI": [0.57, 0.57]}}, "height_of_its_lowest_Ni_over_the_outermost_O_ang": 0.94, "its_most_changed_bonds_free_and_adsorbed_ang": {"Ni–C": [[2.168, 3.696], [2.168, 3.587], [2.168, 3.399], [2.168, 3.242]], "C–C": [[1.421, 1.5], [1.421, 1.498], [1.421, 1.356], [1.421, 1.358]], "C–H": [[1.079, 1.1], [1.079, 1.099], [1.079, 1.083], [1.079, 1.082]]}, "largest_move_in_the_slab_but_for_H_ang": {"Ir": 0.12}, "shortest_distance_to_its_periodic_images_ang": 3.03}, "parts_of_the_energy_eV": {"straining_the_slab": 0.28, "straining_the_adsorbate": 5.86, "between_its_periodic_images_without_the_slab": -0.01, "joining_the_two_in_those_shapes": -8.08}, "rVV10's_term_within_the_whole_eV": -1.12, "bader_charges_e": {"net_on_the_adsorbate's_atoms": 0.31, "at_its_closest_bonds_before_and_after": {"adsorbate C (which had bonds to 2 C, 1 H and 1 Ni)": [-0.12, -0.11], "surface Ir": [-0.06, 0.09], "adsorbate Ni (which had bonds to 10 C)": [0.83, 0.56], "surface Ir (which had 1 O among its neighbours)": [0.23, 0.17]}}, "dipole_of_the_free_adsorbate_debye": 0.0, "work_function_clean_and_covered_eV": [5.76, 4.29], "d_band_centre_of_the_clean_site_from_the_fermi_level_eV": {"Ir": -2.52}, "moments_muB": {"free_adsorbate": 2.0, "clean_slab": 0.0, "slab_with_the_adsorbate": 0.72, "of_which_on_the_adsorbate_by_hirshfeld": 0.88, "largest_on_an_atom_of_the_slab": {"Ir": 0.1}}, "other_relaxed_structures": [{"binding": "2 of its C are each bonded to 1 Ir of the surface; its Ni is bonded to 1 Ir and 1 O of the surface. Within the adsorbate 3 Ni–C bonds opened.", "closest_bonds": ["adsorbate C (which had bonds to 2 C, 1 H and 1 Ni) to surface Ir, 2.15 Å", "adsorbate Ni (which had bonds to 10 C) to surface Ir (which had 1 O among its neighbours), 2.66 Å"], "energy_from_the_same_zero_eV": -1.8}, {"binding": "1 of its C is bonded to 1 Ir of the surface.", "closest_bonds": ["adsorbate C (which had bonds to 2 C, 1 H and 1 Ni) to surface Ir, 2.17 Å"], "moment_muB": 0.0, "energy_from_the_same_zero_eV": -1.67}, {"binding": "No atom of it is within bonding distance of the surface, and it has no ordinary hydrogen bond.", "moment_muB": 1.45, "energy_from_the_same_zero_eV": -1.13}], "structure": {"about": "In Å, from the slab's nearest atom, with z along the outward normal.", "cell_ang": [[10.844, 0.0, 0.0], [-5.422, 9.391, 0.0], [0.0, 0.0, 29.0]], "adsorbate": ["Ni -3.01 1.46 0.96", "C -3.94 -1.92 1.73", "C -2.69 -1.62 1.01", "C -2.17 -0.40 1.69", "C -3.03 -0.10 2.74", "C -4.14 -1.02 2.72", "H -4.58 -2.76 1.49", "H -1.96 -2.44 1.13", "H -1.12 -0.14 1.69", "H -2.75 0.51 3.58", "H -4.98 -1.00 3.40", "C -5.89 1.79 2.73", "C -6.49 2.44 1.70", "C -5.52 3.31 1.00", "C -4.24 3.07 1.74", "C -4.53 2.22 2.80", "H -6.37 1.10 3.41", "H -7.54 2.38 1.43", "H -5.81 4.36 1.10", "H -3.45 3.81 1.75", "H -3.90 2.10 3.67"], "nearest_atoms_of_the_slab": ["O 0.00 0.00 0.00", "O -2.77 4.79 0.02", "Ir -5.51 3.16 -1.13", "Ir -2.79 -1.56 -1.13", "Ir -4.12 0.81 -1.16", "O -2.79 -4.67 0.03", "Ir -1.51 0.84 -1.11", "Ir -2.79 3.07 -1.11", "Ir -6.80 5.53 -1.22", "Ir -8.22 3.10 -1.21", "Ir -4.20 -3.88 -1.21", "O -5.56 -0.01 0.03", "Ir -4.19 5.54 -1.20", "Ir -5.51 -1.62 -1.19", "Ir -6.92 0.83 -1.20", "Ir -0.06 -1.62 -1.20", "Ir -9.49 0.84 -1.20", "Ir -6.79 -3.86 -1.19"]}}, "as_the_other_functionals_relaxed_it": {"rev-vdW-DF2": {"lattice_longer_by_percent": 0.6, "bond_from_its_Ni_to_Ir_ang": 2.49}, "vdW-DF2": {"lattice_longer_by_percent": 4.0, "bond_from_its_Ni_to_Ir_ang": 2.56}}, "orbital_levels_from_the_vacuum_eV": {"about": "An empty level within 1.2 eV of the vacuum is left out.", "r²SCAN+rVV10": {"free_adsorbate": {"highest_filled": -4.05, "lowest_empty": -2.15}}}, "notes_on_the_results": {"doubts": ["It counts as whole, but has 6 Ni–C bonds stretched by over 18%, and so has gone part of the way to a reaction."]}, "runs_below": "They are those on the slab with its adsorbate, and any that ran out of memory. The references' had like inputs, and are left out with their warnings. The first steps were stopped after six on purpose, which the DFT code can call a failure.", "run_times": ["relaxations with a learned potential, and not DFT (89 atoms): 43 s on one shared H100.", "search for poses with the learned potential PET-MAD-S 1.6.0 and D3, 2 runs (89 atoms): 1,094 to 1,134 s each on 16 vCPUs (AMD EPYC).", "r²SCAN+rVV10 first steps from several poses in the DFT code, 4 runs (89 atoms): 2,005 to 2,782 s each on 8 vCPUs (AMD EPYC, Intel Xeon).", "r²SCAN+rVV10 relaxation, 8 runs (89 atoms): 357 to 6,075 s each on 8 vCPUs (AMD EPYC, Intel Xeon).", "r²SCAN+rVV10 single point, 3 runs (89 atoms): 548 to 3,572 s each on 16 vCPUs (AMD EPYC, Intel Xeon).", "r²SCAN+rVV10 single point (89 atoms): 566 s on 8 vCPUs (Intel Xeon).", "rev-vdW-DF2 relaxation (89 atoms): 1,137 s on 8 vCPUs (Intel Xeon).", "rev-vdW-DF2 single point (89 atoms): 436 s on 8 vCPUs (Intel Xeon).", "run in the DFT code that needed more memory: 116 s on 8 vCPUs (AMD EPYC).", "vdW-DF2 relaxation (89 atoms): 514 s on 16 vCPUs (AMD EPYC).", "vdW-DF2 single point (89 atoms): 251 s on 16 vCPUs (Intel Xeon)."]}